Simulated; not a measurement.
{"formula": "RhIr2Pt", "space_group": "P4mm", "property": "electric field gradients and quadrupole couplings", "method": {"name": "r²SCAN", "program": "dft", "known_error": "These runs use's own PAW data, which differ from the ground state's."}, "notes": ["The gradients are for atoms at rest. Vzz is the tensor's principal value of largest size. A coupling is the size of eQVzz/h, for the isotope's tabulated quadrupole moment Q (Stone, IAEA, INDC(NDS)-0833, 2021). A site's number counts its element's sites in the structure's order.", "Spin–orbit coupling is left out, which can move the gradients at and beside Ir and Pt. In our tests it moved some heavy elements' by next to nothing, and Bi's in Bi₂Se₃ by over half.", "We haven't compared a gradient at Pt with measurement, so the known error doesn't cover it."], "caution": "Some of these results are doubtful; see the notes after them.", "values": {"sites": {"Rh": {"Vzz_1e21_V_per_m2": -0.09, "asymmetry": 0.0}, "Ir1": {"Vzz_1e21_V_per_m2": 1.84, "asymmetry": 0.0, "Vzz_axis": "along c", "isotope": "191Ir", "quadrupole_coupling_size_MHz": 36.3, "highest_NQR_line_MHz": 18.2}, "Ir2": {"Vzz_1e21_V_per_m2": -3.55, "asymmetry": 0.0, "Vzz_axis": "along c", "isotope": "191Ir", "quadrupole_coupling_size_MHz": 70.0, "highest_NQR_line_MHz": 35.0}, "Pt": {"Vzz_1e21_V_per_m2": 1.27, "asymmetry": 0.0}}}, "structure": {"cell": {"a": 2.722, "c": 7.75}, "sites": [["Rh", "1a", 0, 0, 0], ["Ir", "1a", 0, 0, 0.4818], ["Ir", "1b", 0.5, 0.5, 0.2423], ["Pt", "1b", 0.5, 0.5, 0.7406]], "relaxed_in": "r²SCAN", "starting_structure": "a calculated one from the Alexandria database"}, "ground_state": {"method": "r²SCAN", "program": "dft", "energy_above_hull_meV_per_atom": 16, "magnetic_order": "none"}, "notes_on_the_results": {"notes": ["By Löwdin's projections in the DFT code, Ir1's d orbitals hold 7.87 electrons, and dxy + dx²−y² − (dxz + dyz)/2 − dz² is +0.01, with z along the axis of Vzz; Ir2's d orbitals hold 7.80 electrons, and dxy + dx²−y² − (dxz + dyz)/2 − dz² is −0.03, with z along the axis of Vzz. These counts move charge from anions to cations, so they compare only between sites with like neighbours, and to about 0.03 electron. A positive imbalance makes Vzz more positive, but uneven p orbitals, which aren't counted, often outweigh it.", "The gradient at Pt is what is left of large parts that cancel.", "The gradient at Ir1 and Ir2 is less sure than the known error says.", "At Rh and Pt, a coarser mesh of k-points may change the gradient by up to a quarter, or by 0.04 × 10²¹ V/m² where it is small."]}, "run_times": {"this_property": ["r²SCAN single point with electric field gradients (4 atoms, 16,820 k-points): 3.7 min on 4 vCPUs (Intel Xeon).", "r²SCAN single point with electric field gradients on a coarser k-mesh as a check (4 atoms, 6,776 k-points): 67 s on 4 vCPUs (Intel Xeon).", "r²SCAN single point (4 atoms, 3,468 k-points): 26 s on 4 vCPUs (AMD EPYC).", "Together these used 21 vCPU-minutes."]}}